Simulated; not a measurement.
{"formula": "CaGeSi", "space_group": "C2/m", "property": "plasma frequency and Fermi velocity", "method": {"name": "r²SCAN", "program": "The DFT code and BoltzTraP2 26.3.1", "known_error": "In our tests on 28 metals, its plasma frequencies missed the measured ones by 13% in the median and were mostly too high, most of all in the magnets Fe and FeSn, at 1.7 and 2.6 times the measured."}, "notes": ["BoltzTraP2 interpolated the bands from 432 irreducible k-points. The sums over the Fermi surface are at 300 K, without spin–orbit coupling. The plasma frequency is Drude's, unscreened. All electrons are taken to have one mean free path λ, which isn't calculated. Correlations that make electrons heavier are left out."], "caution": "The crystal's structure or ground state is in some doubt; see the notes after the results.", "values": {"plasma_frequency_eV": 1.96, "rms_fermi_velocity_1e5_m_per_s": 4.32, "resistivity_times_mean_free_path_1e-16_ohm_m2": 64.6, "lowest_plasma_frequency_eV": 1.69, "highest_plasma_frequency_eV": 2.39, "resistivity_times_mean_free_path_along_best_axis_1e-16_ohm_m2": 52.4, "resistivity_times_mean_free_path_along_worst_axis_1e-16_ohm_m2": 73.2}, "structure": {"cell": {"a": 10.765, "b": 3.902, "c": 6.755, "beta": 102.12}, "sites": [["Ca", "4i", 0.2475, 0, 0.2523], ["Ge", "4i", 0.0512, 0, 0.8459], ["Si", "4i", 0.4535, 0, 0.6469]], "relaxed_in": "r²SCAN", "starting_structure": "a calculated one from the Alexandria database"}, "ground_state": {"method": "r²SCAN", "program": "dft", "energy_above_hull_meV_per_atom": 15, "magnetic_order": "none"}, "notes_on_the_results": {"notes": ["The plasma frequency is 2.39 eV at 3° from the normal to the bc plane, 1.71 along b and 1.69 at 3° from c, with a root mean square of 1.96. On their own k-mesh, these sums have 0.18 states per eV and atom at the Fermi level.", "The resistivity times λ is 52.4 × 10⁻¹⁶ Ω m² at 6° from the normal to the bc plane, 72.9 at 6° from c and 73.2 along b, with a harmonic mean of 64.6.", "The remaining notes are on the crystal's structure and ground state.", "Another structure of this formula, one from OQMD in space group R-3m, lies 6 meV per atom below the crystal."]}, "run_times": {"this_property": ["r²SCAN single point with band energies, 3 runs (6 atoms, 360 k-points): from 8 s (bands at 432 k-points) to 13 s (bands at 164 k-points) on 16 vCPUs, summing to 29 s.", "BoltzTraP2, band interpolation and Boltzmann transport, 2 runs (6 atoms, 3 bands): 5 s (164 irreducible k-points) and 5 s (432 irreducible k-points) on 4 vCPUs (AMD EPYC).", "Together these used 8.4 vCPU-minutes."]}}